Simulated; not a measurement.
{"material": "amorphous Nb₇₈La₂₂ oxide", "nominal_atomic_percent": {"La": 6.71, "Nb": 23.78, "O": 69.51}, "how_its_cells_were_made": "The learned potential PET-MAD-S 1.6 cooled 6 melts of about 98 atoms (starting temperature 3300 to 3900 K) at 72 to 86 K/ps, with its pressure corrected to DFT's, to 45% of their starting temperature, and then to 300 K in a few ps. VASP, in r²SCAN+rVV10 without spin, then relaxed each glass's atoms and volume at 0 K. Springs kept the hot anions from pairing. So fast a quench leaves more disorder than a real glass has, and the composition may really crystallise or unmix.", "cells": 6, "density": {"method": "The volume that VASP's r²SCAN+rVV10 gave after the learned potential's quench.", "known_error": "It was 4% from the measured density (root mean square) in 45 oxide glasses and dense films.", "g_per_cm3": 4.94}, "thermal_conductivity": {"method": "Calculated by the harmonic theory of Allen and Feldman, in r²SCAN+rVV10 without spin, by our plane-wave PAW DFT code. That relaxed each cell's atoms again at its volume, to 0.003 eV/Å, and found its force constants by perturbation theory, at 500 eV and Γ. They were interpolated to 4×4×4 wavevectors, with the long-ranged forces of the Born charges. A mode's diffusivity sums its couplings to the others by the heat flux, and we gave that sum's delta function a Gaussian's standard deviation of 1 to 1.1 meV, which is four spacings of the lower half of the modes. The modes have Bose–Einstein statistics, and the structure is frozen at every temperature. Anharmonicity, the long free paths of sound waves, any electrons' heat and a film's interfaces are left out.", "known_error": "It usually reads low, and it failed its check on films. For about 55 bulk oxide glasses at room temperature, it gave a median 0.8 of the measured value, and 0.65 to 1.1 for eight in ten. About a quarter of those were measured as diffusivities, which we multiplied by our own heat capacities. For 19 oxide and nitride films the median was 0.8 too, but that range was 0.5 to 1.6, and it predicted the changes between one laboratory's films no better than assuming none. In–Zn and In–Ga–Zn oxides read 0.45 to 0.75, and no oxide of Hf or Zr could be checked. Other temperatures are nearly unchecked, and the cold values can be much lower still, as Si₃N₄'s was at 100 K.", "numerical_tests": "In tests on three to fourteen oxide cells each, other k-points, a higher cutoff or HSE06 moved the value at 300 K by under 2%. Twice the atoms moved Al₂O₃'s by 2%, and SiO₂'s by −1 ± 8%. VASP's force constants, with our own sum, agreed within 3% in two cells.", "cautions": ["Some of these results are doubtful; see the notes after them."], "at_300_k_w_per_m_k": 0.733, "its_standard_error_over_the_cells": 0.03, "by_cell_at_300_k_w_per_m_k": {"1": 0.786, "2": 0.805, "3": 0.701, "4": 0.763, "5": 0.624, "6": 0.72}, "thermal_diffusivity_at_300_k_mm2_per_s": 0.335, "by_temperature_w_per_m_k": {"100 K": 0.381, "150 K": 0.517, "200 K": 0.613, "250 K": 0.682, "300 K": 0.733, "400 K": 0.799, "500 K": 0.837, "600 K": 0.86}, "notes_on_the_results": {"cautions": ["In cells 3 and 5, some interpolated modes away from Γ are imaginary, and are left out."]}}, "minimum_thermal_conductivity": {"method": "Cahill and Pohl's formula, for comparison, with the speeds of sound from Voigt's averages of VASP's r²SCAN+rVV10 elastic constants. For those a learned potential proposed how the ions follow a strain.", "known_error": "For about 75 oxides and nitrides, the value at 300 K was a median 1.0 times the measured one, and 0.7 to 1.6 for eight in ten. Such cells' Young's moduli average about a fifth under the measured ones, so the speeds are probably a tenth low.", "longitudinal_and_transverse_speeds_km_per_s": [4.81, 2.52], "at_300_k_w_per_m_k": 0.85, "at_high_temperature_w_per_m_k": 0.93}, "thermodynamics": {"method": "Our harmonic sums over the same r²SCAN+rVV10 modes of our DFT code, at constant volume.", "known_error": "They weren't checked against measurements. They leave out anharmonicity, expansion, the glass transition and the configurational entropy.", "heat_capacity_j_per_g_k": {"100 K": 0.191, "150 K": 0.283, "200 K": 0.352, "250 K": 0.404, "300 K": 0.442, "400 K": 0.491, "500 K": 0.52, "600 K": 0.538}, "vibrational_entropy_at_300_k_j_per_k_and_mole_of_atoms": 20.5, "zero_point_energy_mev_per_atom": 68.6}, "vibrations": {"method": "Our sums over the same harmonic r²SCAN+rVV10 modes and Allen–Feldman diffusivities of our DFT code, with the cells pooled. A participation ratio is 1 where all atoms share a mode's energy equally.", "known_error": "They weren't checked against measurements. In four cells of various glasses, VASP's wavenumbers agreed within about 5 cm⁻¹ (root mean square). So small a cell describes the lowest band poorly, and overstates a localised mode's participation ratio.", "columns": ["per cent of the modes", "their mean diffusivity in mm²/s", "per cent of the conductivity at 300 K", "their mean participation ratio at Γ", "per cent of the infrared intensity at Γ, by the Born charges of every cell"], "by_wavenumber_per_cm": {"0 to 50": [2.2, 0.773, 6.7, 0.22, 0.1], "50 to 100": [8.0, 0.495, 15.4, 0.26, 1.2], "100 to 150": [9.1, 0.399, 14.0, 0.35, 2.9], "150 to 200": [9.5, 0.341, 12.1, 0.43, 5.0], "200 to 250": [9.4, 0.324, 10.9, 0.43, 6.2], "250 to 300": [8.9, 0.304, 9.3, 0.42, 6.9], "300 to 350": [7.8, 0.286, 7.2, 0.39, 7.8], "350 to 400": [6.9, 0.25, 5.3, 0.35, 6.8], "400 to 450": [6.0, 0.231, 4.0, 0.31, 7.6], "450 to 500": [5.2, 0.233, 3.2, 0.26, 7.4], "500 to 550": [4.2, 0.211, 2.1, 0.21, 7.6], "550 to 600": [4.1, 0.243, 2.2, 0.21, 9.8], "600 to 650": [4.1, 0.245, 2.0, 0.24, 10.2], "650 to 700": [3.3, 0.27, 1.6, 0.24, 6.7], "700 to 750": [2.2, 0.339, 1.2, 0.25, 5.6], "750 to 800": [2.2, 0.349, 1.1, 0.23, 3.1], "800 to 850": [2.5, 0.305, 0.9, 0.2, 2.2], "850 to 900": [2.6, 0.274, 0.8, 0.15, 1.8], "900 to 950": [1.7, 0.123, 0.2, 0.09, 0.9], "950 to 1000": [0.2, 0.089, 0.0, 0.05, 0.2]}}, "dielectric_response": {"method": "Perturbation theory in r²SCAN+rVV10 by our DFT code, on a shifted 2×2×2 mesh, with the ions' part from the harmonic modes at Γ. One soft mode can dominate that part in a cell, so these are medians over every cell.", "known_error": "These weren't themselves checked against measurements. In 356 oxide cells both constants were a median 2% above those of a method in VASP, whose static constant erred by about 25% against measured oxides. That one was 1.6 to 1.8 times too high for five of nine films with much La or Zr, and only 0.4 to 0.6 of the four highest measured constants, those of Nb₂O₅, SrTa₂O₆, LaLuO₃ and a bismuth borate.", "electronic_dielectric_constant": 4.56, "static_dielectric_constant": 23.8, "mean_born_charges_e": {"La": 4.65, "Nb": 5.93, "O": -2.47}}, "run_times": ["r²SCAN+rVV10 relaxation, perturbation theory with a field and Allen–Feldman sums in our DFT code, 6 runs (98 to 99 atoms): 548 to 661 s each on 16 vCPUs (AMD EPYC)."]}